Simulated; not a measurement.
{"formula": "SrRh2GeAs", "space_group": "I4mm", "property": "plasma frequency and Fermi velocity", "method": {"name": "r²SCAN", "program": "The DFT code and BoltzTraP2 26.3.1", "known_error": "In our tests on 28 metals, its plasma frequencies missed the measured ones by 13% in the median and were mostly too high, most of all in the magnets Fe and FeSn, at 1.7 and 2.6 times the measured."}, "notes": ["BoltzTraP2 interpolated the bands from 187 irreducible k-points. The sums over the Fermi surface are at 300 K, without spin–orbit coupling. The plasma frequency is Drude's, unscreened. All electrons are taken to have one mean free path λ, which isn't calculated. Correlations that make electrons heavier are left out."], "values": {"plasma_frequency_eV": 3.44, "rms_fermi_velocity_1e5_m_per_s": 4.15, "resistivity_times_mean_free_path_1e-16_ohm_m2": 18.3, "lowest_plasma_frequency_eV": 3.25, "highest_plasma_frequency_eV": 3.8, "resistivity_times_mean_free_path_along_best_axis_1e-16_ohm_m2": 17.5, "resistivity_times_mean_free_path_along_worst_axis_1e-16_ohm_m2": 18.7}, "structure": {"cell": {"a": 4.159, "c": 11.083}, "sites": [["Sr", "2a", 0, 0, 0], ["Rh", "4b", 0, 0.5, 0.2478], ["Ge", "2a", 0, 0, 0.3634], ["As", "2a", 0, 0, 0.628]], "relaxed_in": "r²SCAN", "starting_structure": "a calculated one from the Open Quantum Materials Database"}, "ground_state": {"method": "r²SCAN", "program": "dft", "energy_above_hull_meV_per_atom": 4, "magnetic_order": "none"}, "notes_on_the_results": {"notes": ["The plasma frequency is 3.25 eV in the ab plane and 3.80 along c, with a root mean square of 3.44. On their own k-mesh, these sums have 0.50 states per eV and atom at the Fermi level.", "The resistivity times λ is 18.7 × 10⁻¹⁶ Ω m² in the ab plane and 17.5 along c, with a harmonic mean of 18.3."]}, "run_times": {"this_property": ["r²SCAN single point with band energies, 3 runs (5 atoms, 512 k-points): from 17 s (bands at 89 k-points) to 36 s (bands at 320 k-points) on 4 vCPUs (AMD EPYC), summing to 74 s.", "BoltzTraP2, band interpolation and Boltzmann transport, 2 runs (5 atoms, 5 bands): 7 s (89 irreducible k-points) and 8 s (187 irreducible k-points) on 4 vCPUs (Intel Xeon).", "Together these used 5.9 vCPU-minutes."]}}